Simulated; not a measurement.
{"formula": "Sc4RhZn3", "space_group": "Pmmm", "property": "electric field gradients and quadrupole couplings", "method": {"name": "r²SCAN", "program": "dft", "known_error": "In our tests on 74 crystals, 83 quadrupole couplings of various elements lay typically 10% from the measured ones, and within 25% four times in five, though small ones can be far off."}, "notes": ["The gradients are for atoms at rest. Vzz is the tensor's principal value of largest size. A coupling is the size of eQVzz/h, for the isotope's tabulated quadrupole moment Q (Stone, IAEA, INDC(NDS)-0833, 2021). A site's number counts its element's sites in the structure's order."], "caution": "Some of these results are doubtful; see the notes after them.", "values": {"sites": {"Sc1": {"Vzz_1e21_V_per_m2": 2.04, "asymmetry": 0.57, "Vzz_axis": "along c", "isotope": "45Sc", "quadrupole_coupling_size_MHz": 10.8, "highest_NQR_line_MHz": 2.24}, "Sc2": {"Vzz_1e21_V_per_m2": 0.44, "asymmetry": 0.67, "Vzz_axis": "along b", "isotope": "45Sc", "quadrupole_coupling_size_MHz": 2.35, "highest_NQR_line_MHz": 0.479}, "Sc3": {"Vzz_1e21_V_per_m2": -0.8, "asymmetry": 0.56, "Vzz_axis": "along c", "isotope": "45Sc", "quadrupole_coupling_size_MHz": 4.26, "highest_NQR_line_MHz": 0.883}, "Rh": {"Vzz_1e21_V_per_m2": -3.07, "asymmetry": 0.07}, "Zn1": {"Vzz_1e21_V_per_m2": 0.38, "asymmetry": 0.7, "isotope": "67Zn", "quadrupole_coupling_size_MHz": 1.11, "highest_NQR_line_MHz": 0.309}, "Zn2": {"Vzz_1e21_V_per_m2": -0.57, "asymmetry": 0.17, "isotope": "67Zn", "quadrupole_coupling_size_MHz": 1.69, "highest_NQR_line_MHz": 0.504}}}, "structure": {"cell": {"a": 3.308, "b": 4.672, "c": 9.298}, "sites": [["Sc", "1a", 0, 0, 0], ["Sc", "1c", 0, 0, 0.5], ["Sc", "2r", 0, 0.5, 0.2389], ["Rh", "1f", 0.5, 0.5, 0], ["Zn", "1h", 0.5, 0.5, 0.5], ["Zn", "2s", 0.5, 0, 0.2518]], "relaxed_in": "r²SCAN", "starting_structure": "a calculated one from the Alexandria database"}, "ground_state": {"method": "r²SCAN", "program": "dft", "energy_above_hull_meV_per_atom": 10, "magnetic_order": "none"}, "notes_on_the_results": {"notes": ["At Rh, Zn1 and Zn2, a coarser mesh of k-points may change the gradient by up to a quarter, or by 0.04 × 10²¹ V/m² where it is small."]}, "run_times": {"this_property": ["r²SCAN single point with electric field gradients, 2 runs (8 atoms): 13 s (1,260 k-points) and 29 s (2,800 k-points) on 16 vCPUs (AMD EPYC)."]}}